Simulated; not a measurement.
{"formula": "BaSrMgP2", "space_group": "Cmc2_1", "property": "Seebeck coefficient against doping and temperature", "of": {"carriers": "electrons"}, "method": {"name": "Boltzmann equation at a constant relaxation time, on HSE06's bands with spin–orbit coupling, as our own script fitted them to its levels and r²SCAN's", "program": "The DFT code and BoltzTraP2 26.3.1", "known_error": "In our only tests with gaps over 1 eV in r²SCAN, on three oxides and TiCoSb, whose gaps reach 2.2 eV, it fell short of all 14 measured coefficients, typically by a third. Our checks add no k-points between the lines that a note describes, so a value can occasionally be off by several times what they show, above all where many bands cross near an edge, as in a supercell."}, "notes": ["Each mass is that of one parabolic band with as many electrons and the same conductivity or Seebeck coefficient.", "The values without an axis are for grains of all orientations side by side.", "While one sign of carrier conducts, the coefficient depends on how the relaxation time changes with energy, and not on its length. The second set of values has scattering in proportion to the density of states, which in doped crystals missed measurements by more, nearly always falling short, and sometimes had the wrong sign.", "Doping only moves the Fermi level in the static crystal's bands, which is crude at 10²¹ per cm³. Phonon drag and polarons are left out, and whether the crystal can be so doped or so heated isn't calculated.", "The remaining notes are on the crystal's structure and ground state.", "The gap in r²SCAN+rVV10 is typically 20 to 30% too narrow, by our tests."], "caution": "Some of these results are doubtful; see the notes after them.", "structure": {"cell": {"a": 4.42, "b": 17.107, "c": 7.478}, "sites": [["Ba", "4a", 0, 0.203, 0], ["Sr", "4a", 0, 0.0341, 0.3181], ["Mg", "4a", 0, 0.4084, 0.1675], ["P", "4a", 0, 0.1631, 0.5862], ["P", "4a", 0, 0.445, 0.5211]], "relaxed_in": "r²SCAN+rVV10", "starting_structure": "a calculated one from the Open Quantum Materials Database"}, "values": {"net_doping_per_cm3": [1e+18, 1e+19, 1e+20, 1e+21], "seebeck_coefficient_microvolt_per_K": {"300 K": [-395, -206, -66, null], "600 K": [-489, -294, -124, -59], "900 K": [-549, -353, -174, -85]}, "seebeck_coefficient_with_scattering_by_density_of_states_microvolt_per_K": {"300 K": [-346, -161, -37, null], "600 K": [-434, -240, -75, 29], "900 K": [-485, -289, -108, 18]}, "seebeck_coefficient_by_axis_microvolt_per_K": {"a": {"300 K": [-396, -207, -67, null], "600 K": [-490, -295, -125, -55], "900 K": [-551, -354, -175, -79]}, "b": {"300 K": [-394, -205, -64, null], "600 K": [-484, -289, -116, -5], "900 K": [-536, -339, -154, -31]}, "c": {"300 K": [-394, -205, -65, null], "600 K": [-488, -293, -124, -88], "900 K": [-556, -360, -185, -120]}}, "conductivity_over_relaxation_time_1e18_per_ohm_m_s": {"300 K": [0.074, 0.73, 6.7, null], "600 K": [0.069, 0.68, 6.4, 40], "900 K": [0.064, 0.63, 5.9, 38]}, "conductivity_over_relaxation_time_by_axis_1e18_per_ohm_m_s": {"a": {"300 K": [0.15, 1.5, 14, null], "600 K": [0.14, 1.4, 13, 82], "900 K": [0.13, 1.3, 12, 78]}, "b": {"300 K": [0.033, 0.33, 2.9, null], "600 K": [0.03, 0.3, 2.7, 9.3], "900 K": [0.027, 0.27, 2.4, 9.2]}, "c": {"300 K": [0.04, 0.39, 3.5, null], "600 K": [0.037, 0.37, 3.4, 28], "900 K": [0.034, 0.34, 3.2, 28]}}, "undoped_seebeck_coefficient_microvolt_per_K": {"900 K": -392}, "undoped_seebeck_coefficient_with_scattering_by_density_of_states_microvolt_per_K": {"900 K": -810}, "undoped_seebeck_coefficient_by_axis_microvolt_per_K": {"a": {"900 K": -605}, "b": {"900 K": -312}, "c": {"900 K": 61}}, "undoped_conductivity_over_relaxation_time_1e18_per_ohm_m_s": {"900 K": 0.00025}, "undoped_conductivity_over_relaxation_time_by_axis_1e18_per_ohm_m_s": {"a": {"900 K": 0.00045}, "b": {"900 K": 0.00011}, "c": {"900 K": 0.00019}}, "undoped_carriers_of_each_sign_per_cm3": {"900 K": 2800000000000000.0}, "fermi_level_above_the_conduction_band_bottom_eV": {"300 K": [-0.05, 0.02, 0.15, null], "600 K": [-0.16, -0.04, 0.14, 0.49], "900 K": [-0.3, -0.12, 0.1, 0.47]}, "conductivity_mass_in_electron_masses": {"300 K": [0.38, 0.39, 0.42, null], "600 K": [0.41, 0.41, 0.44, 0.71], "900 K": [0.44, 0.45, 0.48, 0.74]}, "seebeck_mass_in_electron_masses": {"300 K": [0.47, 0.47, 0.49, null], "600 K": [0.48, 0.48, 0.5, 1.0], "900 K": [0.51, 0.52, 0.55, 0.99]}, "highest_power_factor_over_relaxation_time_1e10_W_per_m_K2_s": {"300 K": 3.7, "600 K": 14, "900 K": 28}, "doping_at_that_power_factor_per_cm3": {"300 K": 9e+20, "600 K": 1e+21, "900 K": 1e+21}, "seebeck_coefficient_at_that_power_factor_microvolt_per_K": {"300 K": -31, "600 K": -59, "900 K": -85}, "with_a_coefficient_of_at_least_100_microvolt_per_K": {"highest_power_factor_over_relaxation_time_1e10_W_per_m_K2_s": {"300 K": 3.5, "600 K": 9.7, "900 K": 22}, "doping_at_that_power_factor_per_cm3": {"300 K": 3e+19, "600 K": 8e+19, "900 K": 5e+20}, "seebeck_coefficient_at_that_power_factor_microvolt_per_K": {"300 K": -128, "600 K": -135, "900 K": -100}}, "gap_of_these_bands_eV": 1.62}, "ground_state": {"method": "r²SCAN+rVV10", "program": "dft", "energy_above_hull_meV_per_atom": 0, "magnetic_order": "none"}, "notes_on_the_results": {"notes": ["The bands are r²SCAN's, corrected by a fit to HSE06's own levels at 42 k-points. Near the edges the fit misses a point that is left out of it by about 3 meV, on average.", "The bands have a gap of 1.62 eV, against a gap of 1.32 eV in r²SCAN with spin–orbit coupling.", "Within 0.3 eV of their bottom, the conduction bands have minima at the zone-boundary point k = (0, 1, 0) (one valley). Here k is in the reciprocal axes of the conventional cell. Valleys with a barrier of under 15 meV between them count as one. Where two bands cross, the interpolation can make the crossing look like a valley.", "The sums count the calculated bands' states within 1.2 eV of the band edges, with BoltzTraP2's limit on the Fermi function's argument (fd._FD_XMAX) set to 60. For the second set, our script finds the mean squared velocity at each energy in bins of 0.005 meV, on up to eight randomly shifted k-meshes.", "BoltzTraP2 interpolated the bands from 318 k-points that symmetry leaves distinct, and misses further points near the edges by about 2 meV. The crystal's lattice planes lie up to 8.6 Å apart, so each k-point near a band edge was put on a line of 16 across the zone, at right angles to those planes. As a check, the sums were repeated with lines of half as many, and with a Fourier series that is smoother from one line to the next, each time with other random shifts. That changes the given tables of Seebeck coefficients and conductivities by 2% or less, with a coefficient's size taken as at least 86 μV/K and at most 500.", "The undoped values hang on the gap, and the coefficient above all on the assumption that electrons and holes have the same relaxation time. At 900 K they hold only for a perfect crystal, since a real one's defects can outnumber so few carriers. At 300 and 600 K so few carriers cross the gap that they aren't given.", "A null Seebeck coefficient at one doping is where the Fermi level would lie over 0.5 eV beyond the gap, which wasn't calculated.", "The highest power factor is sought among the dopings of 10¹⁷ to 10²¹ per cm³ that give the coefficient the carriers' own sign, and leave the Fermi level within 0.5 eV of the gap. At 300, 600 and 900 K it is still rising at one of those limits. At 300, 600 and 900 K its coefficient is under 100 μV/K in size, so the carriers' own conduction of heat would leave a poor thermoelectric."]}, "run_times": {"this_property": ["r²SCAN single point, 2 runs (10 atoms): 9 s (45 k-points) and 19 s (160 k-points) on 4 vCPUs (AMD EPYC).", "r²SCAN single point with band energies, 3 runs (10 atoms, 45 k-points): from 10 s (bands at 8 k-points) to 23 s (bands at 62 k-points) on 4 vCPUs (AMD EPYC), summing to 44 s.", "r²SCAN+SOC single point with band energies, 6 runs (10 atoms, 45 k-points): from 10 s (bands at 4 k-points) to 35 s (bands at 90 k-points) on 16 vCPUs (AMD EPYC), summing to 1.9 min.", "Gaussian-process model of a hybrid's correction to the bands, 3 runs: 2 s each on 4 vCPUs (AMD EPYC), summing to 6 s.", "HSE06+SOC single point with band energies, 2 runs (10 atoms, 36 k-points, light settings): 2.6 min (bands at 12 k-points) and 2.9 min (bands at 18 k-points) on 16 vCPUs (AMD EPYC).", "r²SCAN+SOC single point with band energies (10 atoms, 45 k-points, bands at 155 k-points): 2.7 min on 16 vCPUs (Intel Xeon).", "BoltzTraP2, band interpolation and Boltzmann transport, 3 runs (10 atoms, 20 bands): from 19 s (318 irreducible k-points) to 27 s (230 irreducible k-points) on 4 vCPUs (AMD EPYC), summing to 73 s.", "BoltzTraP2, band interpolation and search for valleys (10 atoms, 20 bands, 169 irreducible k-points): 4 s on 4 vCPUs (AMD EPYC).", "Together these used 2.9 vCPU-hours."]}}